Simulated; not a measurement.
{"formula": "Sr4AgSn3", "space_group": "Pmm2", "property": "magnetic ground state among collinear orders", "method": {"name": "r²SCAN", "program": "dft", "known_error": "On metals with no moment on V to Ni or in an f shell in our tests, it told rightly whether a magnet has a net moment or is an antiferromagnet in 4 of 7, gave moments to 7 of 18 that have no magnetic order, and made weak magnets' moments several times too large. Its competing phases and elements may have used any of our builds. Put on one zero, their energies agreed within 0.13 meV per atom in nine of ten, but about one magnetic run in fifty ended in another state."}, "notes": ["The moments are spins alone, and a site's is that within a sphere whose radius is about 0.4 of its atom's shortest bond.", "A label such as Sr4 counts that element's sites, in the structure's order.", "The values with spin–orbit coupling rest on a further run, with no atom moved and the spins started along c. All the others leave it out."], "caution": "Some of these results are doubtful; see the notes after them.", "structure": {"cell": {"a": 4.674, "b": 4.957, "c": 11.949}, "sites": [["Sr", "1a", 0, 0, 0], ["Sr", "1b", 0, 0.5, 0.4901], ["Sr", "1c", 0.5, 0, 0.7165], ["Sr", "1d", 0.5, 0.5, 0.223], ["Ag", "1a", 0, 0, 0.294], ["Sn", "1b", 0, 0.5, 0.7808], ["Sn", "1c", 0.5, 0, 0.425], ["Sn", "1d", 0.5, 0.5, 0.9347]], "relaxed_in": "r²SCAN", "starting_structure": "a calculated one from the Alexandria database"}, "values": {"magnetic_order": "ferromagnetic", "kind_of_order_is_decided_in_this_method": false, "net_moment_μB_per_formula_unit": 0.72, "magnetisation_T": 0.03, "site_moments_μB": {"Sr4": 0.06, "Sn2": 0.04}, "spin_polarisation_at_fermi_level_percent": -8, "with_spin_orbit": {"net_spin_moment_μB_per_formula_unit": 0.79}, "without_it_on_the_same_k_points": {"net_spin_moment_μB_per_formula_unit": 0.82}, "list_of_orders": [{"order": "parallel spins", "energy_meV_per_magnetic_atom": 0}, {"order": "no moments", "energy_meV_per_magnetic_atom": 15.9}]}, "ground_state": {"method": "r²SCAN", "program": "dft", "energy_above_hull_meV_per_atom": 62}, "notes_on_the_results": {"notes": ["By their coarse meshes of k-points, the list's energies can be several meV off.", "The polarisation is averaged over about 0.1 eV, and is negative since it favours the minority spin.", "The magnetic order is undecided, since no order with opposed spins was tried. The values are for parallel spins. DFT often gives a metal weak moments that the real one lacks, so this one's may not be real.", "This is the lowest state found from two collinear starts. The list's distances and energies, per magnetic atom, are from rougher runs with fewer k-points, on the structure relaxed from parallel spins. With the two compared states relaxed and with the full k-points, the best other state lies 15.9 meV per magnetic atom higher. Most of the moment lies outside the spheres of the atoms that count as magnetic, so these energies aren't couplings between those atoms' spins. The atoms that count as magnetic here are 1/4 of the Sr and 1/3 of the Sn."]}}